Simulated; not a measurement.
{"formula": "Y3Ag", "space_group": "P4/mmm", "property": "Bader charges", "method": {"name": "r²SCAN, with Bader's analysis of the density", "program": "our DFT code", "known_error": "In our tests on over 100 crystals, our DFT code's and VASP's mean charges of an element differed by 0.01 e in the median, and by about 0.3 e at most, in perchlorates, where our DFT code's match a calculation with all the electrons."}, "notes": ["A Bader charge is not an oxidation state: in a salt it's usually smaller, and in an alloy it also counts how the atoms share the space.", "Our own script averages the atoms' charges, and gives any maximum of the density on a bond between two like atoms of a non-metal or metalloid to those atoms.", "The remaining notes are on the crystal's structure and ground state.", "r²SCAN can give a metal moments that are too large, or that the real one lacks, and can choose the wrong order."], "caution": "Some of these results are doubtful; see the notes after them.", "structure": {"cell": {"a": 3.639, "c": 8.754}, "sites": [["Y", "1a", 0, 0, 0], ["Y", "2h", 0.5, 0.5, 0.2943], ["Ag", "1b", 0, 0, 0.5]], "relaxed_in": "r²SCAN", "starting_structure": "a calculated one from the Alexandria database"}, "values": {"mean_charges_e": null}, "ground_state": {"method": "r²SCAN", "program": "our DFT code", "energy_above_hull_meV_per_atom": 49, "magnetic_order": "ferromagnetic", "kind_of_order_is_decided_in_this_method": false}, "notes_on_the_results": {"notes": ["A run for this analysis departs from the ground state's: a moment differs by 0.77 μB. So one of the two isn't converged, or they are in different states. For that reason its figures, which follow, don't count as the crystal's values.", "Bader charges, in e, as each element's mean: Ag −1.72.", "The density has maxima away from the nuclei, whose 0.49 electrons per formula unit belong to no atom.", "Some are so faint that a small change of the density could remove them. Y has +0.74 e with them and about +0.57 without, so its charge is not settled.", "The atoms' regions have mean volumes, in Å³, of: Y 26.1 and Ag 32.6. They leave out 4% of the cell, where the density is under 0.001 electrons per bohr³ or belongs to no atom.", "The remaining notes are on the crystal's structure and ground state.", "The magnetic order is undecided, since the lowest states are too close to rank with confidence."]}, "run_times": {"this_property": ["Our DFT code, r²SCAN single point with Bader charges, 2 runs (4 atoms, 2,048 k-points, spin-polarised): 2.2 to 2.6 min each on 4 vCPUs (AMD EPYC)."]}}